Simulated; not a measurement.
{"formula": "Cu6FeGeSe8", "space_group": "F-43m", "property": "magnetic ground state among collinear orders", "method": {"name": "r²SCAN", "program": "dft", "known_error": "On metals of V to Ni other than oxides and halides in our tests, it told rightly whether a magnet has a net moment or is an antiferromagnet in 82 of 96, made strong magnets' net moments 14% too large on average, and gave moments to 13 of 22 that have no magnetic order. Its competing phases and elements may have used any of our builds. Put on one zero, their energies agreed within 0.13 meV per atom in nine of ten, but about one magnetic run in fifty ended in another state."}, "notes": ["The moments are spins alone, and a site's is that within a sphere whose radius is about 0.4 of its atom's shortest bond.", "A label such as Se2 counts that element's sites, in the structure's order.", "The polarisation is averaged over about 0.1 eV.", "Moments that are too large can reverse the polarisation's sign, as they do in iron.", "In our tests r²SCAN made most magnetic metals' net moments too large, a few by over half. A weak moment can be several times too large, and even a large one may not be real.", "Without a U, r²SCAN can turn an insulating sulfide or selenide with moments into a metal, as r²SCAN did GaV₄S₈ in our tests, though most such metals had no gap in HSE06 either."], "caution": "Some of these results are doubtful; see the notes after them.", "values": {"magnetic_order": "ferromagnetic", "kind_of_order_is_decided_in_this_method": true, "net_moment_μB_per_formula_unit": 2.41, "magnetisation_T": 0.084, "site_moments_μB": {"Cu": -0.12, "Fe": 3.34, "Se2": -0.06}, "spin_polarisation_at_fermi_level_percent": 7, "list_of_orders": [{"order": "parallel spins", "energy_meV_per_magnetic_atom": 0}, {"order": "spins opposed in 1/4 of the Fe–Fe pairs at 7.79 Å", "energy_meV_per_magnetic_atom": 6.4}, {"order": "spins opposed in half of the Fe–Fe pairs at 7.79 Å", "energy_meV_per_magnetic_atom": 47}, {"order": "spins opposed in 2/3 of the Fe–Fe pairs at 7.79 Å", "energy_meV_per_magnetic_atom": 50}]}, "structure": {"cell": {"a": 11.012}, "sites": [["Cu", "24f", 0.2462, 0, 0], ["Fe", "4c", 0.25, 0.25, 0.25], ["Ge", "4d", 0.75, 0.75, 0.75], ["Se", "16e", 0.126, 0.126, 0.126], ["Se", "16e", 0.6237, 0.6237, 0.6237]], "relaxed_in": "r²SCAN", "starting_structure": "a calculated one, made by putting other elements into a structure from the Materials Project or the Crystallography Open Database and relaxing it with the learned potential PET-OMat"}, "ground_state": {"method": "r²SCAN", "program": "dft", "energy_above_hull_meV_per_atom": 18}, "notes_on_the_results": {"notes": ["By their coarse meshes of k-points, the list's energies can be several meV off.", "This is the lowest state found from nine collinear starts. The list's distances and energies, per Fe, are from rougher runs with fewer k-points, on the structure relaxed from parallel spins. With the full k-points, and relaxed only where that promised a gain, the best other state lies 8.3 meV per Fe higher. The best other state turns over less often than the simplest orders do, as with two layers up and two down, or unevenly, as with one spin in four. Against parallel spins, the lowest of the simplest lies at +50 meV per Fe in the rougher runs. The list leaves out the state without moments, which lies at +1404.", "The minority spin has a gap of 0.38 eV, with the Fermi level within 0.05 eV of its lower edge."]}}